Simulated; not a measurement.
{"formula": "BaLa2Rh9", "space_group": "R-3m", "property": "relaxed structure and formation energy", "method": {"name": "r²SCAN", "program": "dft", "known_error": "On alloys and other crystals with few anions or none in our tests, it missed measured formation enthalpies by 0.05 eV per atom and volumes by 1.5% on average. Its competing phases and elements may have used any of our builds. Put on one zero, their energies agreed within 0.13 meV per atom in nine of ten, but about one magnetic run in fifty ended in another state."}, "notes": ["A learned potential took the relaxation's first steps, and DFT finished it. No distortion of lower symmetry was looked for, except any that an order of spins or orbitals brings, so the crystal may be unstable against one.", "In our tests the cohesive energies of 22 transition metals missed by 0.4 eV per atom on average, and a compound carries its elements' errors in proportion.", "The states at the Fermi level are averaged over about 0.1 eV.", "A label such as Rh1 counts that element's sites, in the structure's order.", "The formation energy is relative to bcc Ba, double hcp La and fcc Rh.", "Our list of phases has no other structure of this formula, so none was compared."], "structure": {"cell": {"a": 5.38, "c": 26.388}, "sites": [["Ba", "3a", 0, 0, 0], ["La", "6c", 0, 0, 0.1371], ["Rh", "3b", 0, 0, 0.5], ["Rh", "6c", 0, 0, 0.3321], ["Rh", "18h", 0.1653, 0.8347, 0.4151]], "relaxed_in": "r²SCAN", "before_relaxation": {"source": "a calculated one from the Alexandria database", "space_group": "R-3m", "cell": {"a": 5.422, "c": 26.639}, "sites": [["Ba", "3a", 0, 0, 0], ["La", "6c", 0, 0, 0.1376], ["Rh", "3b", 0, 0, 0.5], ["Rh", "6c", 0, 0, 0.3324], ["Rh", "18h", 0.166, 0.834, 0.4156]]}}, "values": {"formation_energy_eV_per_atom": -0.39, "energy_above_hull_meV_per_atom": 27, "cohesive_energy_eV_per_atom": 5.3, "band_gap_eV": 0.0, "states_at_fermi_level_per_eV_per_atom": 0.97, "unenhanced_sommerfeld_coefficient_mJ_per_K2_per_mol_of_atoms": 2.29, "density_g_per_cm3": 10.1, "volume_Å3_per_atom": 18.37, "magnetic_order": "none", "dimensions_of_bonding": 3, "is_polar": false, "nearest_neighbours_Å": {"Rh–Rh": 2.64, "La–Rh": 3.06, "Ba–Rh": 3.11}, "neighbours": {"Ba": "18 Rh (6 at 3.11 and 12 at 3.45 Å) and 2 La at 3.62 Å", "La": "12 Rh (6 at 3.06, 3 at 3.20 and 3 at 3.40 Å), 3 La at 3.48 Å and 1 Ba at 3.62 Å", "Rh1": "6 Rh at 2.72 Å and 6 La at 3.20 Å [icosahedron]", "Rh2": "9 Rh (3 at 2.64, 3 at 2.68 and 3 at 3.11 Å) and 3 Ba at 3.11 Å", "Rh3": "7 Rh at 2.64 to 2.72 Å, 3 La (2 at 3.06 and 1 at 3.40 Å) and 2 Ba at 3.45 Å [icosahedron]"}, "lowest_mixture_of_other_formulas": [{"formula": "LaRh3", "space_group": "P6_3/mmc", "share_of_atoms": 0.667, "formation_energy_eV_per_atom": -0.553, "structure_is_from": "the Materials Project"}, {"formula": "BaRh2", "space_group": "P4_332", "share_of_atoms": 0.25, "formation_energy_eV_per_atom": -0.195, "structure_is_from": "our own calculations"}, {"formula": "Rh", "share_of_atoms": 0.083}], "energy_above_that_mixture_meV_per_atom": 27}, "notes_on_the_results": {"notes": ["The hull is built from a list of measured and predicted phases of these elements, in the same method. Most of those were relaxed by a learned potential and then loosely by DFT, which in a few left the potential's cell as it was. Where a further search of such a phase's structure and magnetic order ended lower and lowers the hull, that result counts.", "The relaxed crystal is itself among the listed phases, one from Alexandria.", "No lower state came from starting with parallel or opposed spins."]}, "run_times": {"relaxation_and_ground_state": ["The learned potential PET-MAD, first guess at the structure, which DFT may not use (12 atoms): 14 s on 4 vCPUs (AMD EPYC).", "r²SCAN single point, 13 runs (12 atoms): from 10 s (196 k-points, light settings) to 33 s (196 k-points, spin-polarised, light settings) on 4 vCPUs (AMD EPYC), summing to 4.8 min.", "r²SCAN single point, 4 runs (spin-polarised, light settings): from 19 s (12 atoms, 196 k-points) to 38 s (24 atoms, 100 k-points) on 16 vCPUs (AMD EPYC), summing to 1.8 min.", "r²SCAN relaxation (12 atoms, 196 k-points, 5 steps): 11 s on 16 vCPUs (AMD EPYC).", "r²SCAN single point with band energies (12 atoms, 242 k-points, bands at 98 k-points): 11 s on 16 vCPUs (AMD EPYC).", "Together these used 54 vCPU-minutes."]}}